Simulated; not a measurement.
{"formula": "BaAg4Ge", "space_group": "Cmcm", "property": "relaxed structure and formation energy", "method": {"name": "r²SCAN", "program": "dft", "known_error": "On alloys and other crystals with few anions or none in our tests, it missed measured formation enthalpies by 0.05 eV per atom and volumes by 1.5% on average. Its competing phases and elements may have used any of our builds. Put on one zero, their energies agreed within 0.13 meV per atom in nine of ten, but about one magnetic run in fifty ended in another state."}, "notes": ["A learned potential took the relaxation's first steps, and DFT finished it. No distortion of lower symmetry was looked for, except any that an order of spins or orbitals brings, so the crystal may be unstable against one.", "The hull is built from a list of measured and predicted phases of these elements, in the same method. Most of those were relaxed by a learned potential and then loosely by DFT, which in a few left the potential's cell as it was.", "In our tests the cohesive energies of 22 transition metals missed by 0.4 eV per atom on average, and a compound carries its elements' errors in proportion.", "The states at the Fermi level are averaged over about 0.1 eV.", "A label such as Ag1 counts that element's sites, in the structure's order.", "The formation energy is relative to bcc Ba, fcc Ag and diamond Ge.", "Our list of phases has no other structure of this formula, so none was compared."], "values": {"formation_energy_eV_per_atom": -0.149, "energy_above_hull_meV_per_atom": 116, "cohesive_energy_eV_per_atom": 3.05, "band_gap_eV": 0.0, "states_at_fermi_level_per_eV_per_atom": 0.28, "unenhanced_sommerfeld_coefficient_mJ_per_K2_per_mol_of_atoms": 0.65, "density_g_per_cm3": 7.44, "volume_Å3_per_atom": 23.85, "magnetic_order": "none", "dimensions_of_bonding": 3, "is_polar": false, "nearest_neighbours_Å": {"Ag–Ge": 2.59, "Ba–Ag": 3.25}, "neighbours": {"Ba": "10 Ag (2 at 3.25, 4 at 3.48 and 4 at 3.64 Å) and 4 Ge at 3.73 Å", "Ag1": "2 Ge at 2.59 Å (180° apart), 2 Ag at 2.87 Å and 4 Ba at 3.48 Å", "Ag2": "2 Ge at 2.78 Å, 6 Ag (2 at 2.82 and 4 at 2.91 Å) and 2 Ba at 3.25 Å", "Ag3": "1 Ge at 2.72 Å, 7 Ag at 2.82 to 2.91 Å and 2 Ba at 3.64 Å", "Ge": "6 Ag (2 at 2.59, 2 at 2.72 and 2 at 2.78 Å) and 4 Ba at 3.73 Å"}, "lowest_mixture_of_other_formulas": [{"formula": "BaAg13", "space_group": "Fm-3c", "share_of_atoms": 0.583, "formation_energy_eV_per_atom": -0.075, "structure_is_by_analogy": true}, {"formula": "Ba2AgGe3", "space_group": "Fddd", "share_of_atoms": 0.333, "formation_energy_eV_per_atom": -0.621, "structure_is_by_analogy": true}, {"formula": "BaAg5", "space_group": "P6/mmm", "share_of_atoms": 0.083, "formation_energy_eV_per_atom": -0.164, "structure_is_from": "the Materials Project"}], "energy_above_that_mixture_meV_per_atom": 116}, "structure": {"cell": {"a": 4.744, "b": 21, "c": 5.746}, "sites": [["Ba", "4c", 0, 0.4002, 0.25], ["Ag", "4a", 0, 0, 0], ["Ag", "4c", 0, 0.6718, 0.25], ["Ag", "8f", 0, 0.2124, 0.5022], ["Ge", "4c", 0, 0.1028, 0.25]], "relaxed_in": "r²SCAN", "before_relaxation": {"source": "a calculated one from the Alexandria database", "space_group": "Cmcm", "cell": {"a": 4.783, "b": 21.093, "c": 5.866}, "sites": [["Ba", "4c", 0, 0.3992, 0.25], ["Ag", "4a", 0, 0, 0], ["Ag", "4c", 0, 0.671, 0.25], ["Ag", "8f", 0, 0.212, 0.5028], ["Ge", "4c", 0, 0.1033, 0.25]]}}, "notes_on_the_results": {"notes": ["No lower state came from starting with parallel spins.", "Its electrons could fill whole bands, but these overlap the next by at least 0.87 eV."]}, "run_times": {"relaxation_and_ground_state": ["The learned potential PET-MAD, first guess at the structure, which DFT may not use (12 atoms): 13 s on 4 vCPUs (AMD EPYC).", "r²SCAN single point, 4 runs (12 atoms): from 18 s to 43 s (both of those: 120 k-points, spin-polarised, light settings) on 4 vCPUs, summing to 1.9 min.", "r²SCAN single point (12 atoms, 336 k-points): 17 s on 16 vCPUs (Intel Xeon).", "r²SCAN relaxation (12 atoms, 189 k-points, 5 steps): 19 s on 16 vCPUs (Intel Xeon).", "r²SCAN single point with band energies (12 atoms, 189 k-points, bands at 190 k-points): 29 s on 16 vCPUs (Intel Xeon).", "Together these used 26 vCPU-minutes."]}}